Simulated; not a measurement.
{"material": "amorphous Si₀.₇La₀.₃O₁.₈₅ on monolayer WS₂", "family": "amorphous insulators on monolayer channels", "design": {"channel": "WS2", "host": "Si", "guest": "La", "share": 0.3, "nitrogen": 0}, "what": "one cell of amorphous Si₀.₇La₀.₃O₁.₈₅", "formula": "La12O74Si28", "method": "Quenched from the melt with the learned potential PET-MAD, which also gave the vibrations, and relaxed with its cell in r²SCAN (our DFT code). The gap with vibrations is from one snapshot, so its difference from the gap at rest is noisy. A gap is at Γ. It passes over one filled level for every 20 anions, and up to as many empty ones that are spread over fewer than ten atoms. The optical permittivity is from r²SCAN in VASP.", "check_against_measurements": {"summary": "This method failed its check, against 20 barriers for holes by photoemission on MoS₂ and WS₂ of one or more layers. A change of insulator was 1.31 eV off (root mean square), where 0.5 was allowed and predicting no change gives 1.28. The values were 1.0 eV off, and the worst, one each of TiO₂ and ZnO, 2.5 eV. Three changes of channel on silica were 0.95 eV off, against 0.57. Six conduction edges by internal photoemission were from 0.4 eV too low to 1.4 eV too high. These figures are from before hydrogen was tethered to the anions in the melt. The channel's gap, which the barrier for electrons subtracts, is unchecked, as are the density, the permittivity and the bonds.", "properties": {}}, "caveats": ["By our own rule, a cell is partly crystallised if its cations' strongest Bragg peak is over half a perfect crystal's. Glassy ones have 0.15 to 0.4 of it, and some lie between.", "The hybrid's gaps of these glasses can miss those of real films by about 2 eV either way. Silica's is 9.9 eV against a measured 8.9 (Afanas'ev and Stesmans, 2000)."], "quench_ps": 13.8, "partly_crystallised": false, "density_g_cm3": 3.335, "optical_permittivity_zz": 2.543, "gap_ev": {"r2scan": 4.943, "hse06": 5.852, "dielectric_dependent_pbe0": 7.962, "dielectric_dependent_pbe0_with_vibrations": 7.43}, "cations": {"La": {"anions_around": 6.167, "median_bond_angstrom": 2.465}, "Si": {"anions_around": 4.0, "median_bond_angstrom": 1.621}}, "largest_force_left_ev_angstrom": 0.232, "structure_from_learned_potential": {"lattice_angstrom": [[12.124, 0.0, 0.0], [0.0, 12.124, 0.0], [0.0, 0.0, 12.124]], "sites_fractional": [["O", 0.9884, 0.6089, 0.3446], ["O", 0.3189, 0.153, 0.4867], ["O", 0.9568, 0.4207, 0.4428], ["Si", 0.8311, 0.7346, 0.0739], ["La", 0.1245, 0.6252, 0.5301], ["O", 0.4419, 0.6866, 0.6905], ["O", 0.931, 0.7116, 0.1568], ["Si", 0.1179, 0.9207, 0.3329], ["Si", 0.4523, 0.2686, 0.1957], ["O", 0.2057, 0.3702, 0.0042], ["La", 0.8888, 0.5669, 0.729], ["O", 0.9565, 0.4923, 0.1651], ["O", 0.8714, 0.9749, 0.8245], ["La", 0.6802, 0.1407, 0.3536], ["Si", 0.1263, 0.1384, 0.238], ["La", 0.4143, 0.5026, 0.3696], ["Si", 0.0462, 0.3218, 0.736], ["O", 0.2617, 0.6202, 0.3519], ["Si", 0.5734, 0.2244, 0.596], ["O", 0.5904, 0.7575, 0.8228], ["O", 0.9851, 0.9207, 0.33], ["O", 0.5603, 0.8338, 0.4146], ["Si", 0.6021, 0.6723, 0.1202], ["Si", 0.1344, 0.4509, 0.9235], ["O", 0.7971, 0.4238, 0.0359], ["O", 0.3694, 0.9476, 0.5668], ["O", 0.1582, 0.2048, 0.3524], ["La", 0.4841, 0.9216, 0.7117], ["O", 0.514, 0.5846, 0.5099], ["Si", 0.8982, 0.5396, 0.4268], ["O", 0.5047, 0.1036, 0.5911], ["O", 0.9361, 0.2844, 0.1075], ["O", 0.5852, 0.2011, 0.9439], ["O", 0.2569, 0.1606, 0.9437], ["O", 0.5159, 0.7637, 0.065], ["Si", 0.9261, 0.4096, 0.0658], ["Si", 0.2868, 0.2361, 0.3856], ["O", 0.4318, 0.0977, 0.8208], ["O", 0.379, 0.807, 0.844], ["O", 0.3634, 0.2109, 0.2815], ["O", 0.7123, 0.6491, 0.6645], ["O", 0.9643, 0.9059, 0.5488], ["O", 0.367, 0.3007, 0.8179], ["Si", 0.9977, 0.6094, 0.2114], ["O", 0.9938, 0.1407, 0.2467], ["O", 0.6267, 0.5593, 0.0545], ["O", 0.0443, 0.199, 0.7953], ["O", 0.9774, 0.1261, 0.6115], ["O", 0.934, 0.3816, 0.7082], ["O", 0.287, 0.3599, 0.4295], ["Si", 0.3197, 0.1765, 0.8275], ["Si", 0.098, 0.1355, 0.6854], ["O", 0.1478, 0.7963, 0.6117], ["O", 0.6335, 0.0433, 0.7941], ["Si", 0.8915, 0.8558, 0.8754], ["O", 0.6246, 0.9785, 0.2504], ["O", 0.1529, 0.9535, 0.4577], ["O", 0.0031, 0.4344, 0.9594], ["O", 0.6994, 0.4975, 0.8576], ["La", 0.8068, 0.0339, 0.6614], ["Si", 0.4623, 0.7042, 0.8268], ["O", 0.7169, 0.734, 0.1457], ["La", 0.6424, 0.0614, 0.0697], ["O", 0.013, 0.8051, 0.8742], ["O", 0.1244, 0.0013, 0.6736], ["O", 0.6755, 0.8646, 0.6559], ["O", 0.8215, 0.6318, 0.9866], ["O", 0.5586, 0.1884, 0.1868], ["O", 0.1767, 0.201, 0.1348], ["O", 0.1667, 0.0124, 0.2477], ["O", 0.8392, 0.8479, 0.004], ["O", 0.5775, 0.2479, 0.7315], ["Si", 0.8936, 0.9217, 0.4294], ["Si", 0.8835, 0.2033, 0.1989], ["Si", 0.2551, 0.2529, 0.0405], ["Si", 0.2175, 0.6899, 0.2492], ["O", 0.1398, 0.3965, 0.7985], ["O", 0.6945, 0.1929, 0.5498], ["La", 0.5145, 0.421, 0.8738], ["Si", 0.4378, 0.5733, 0.6186], ["O", 0.4978, 0.3096, 0.5311], ["La", 0.3181, 0.3452, 0.6299], ["O", 0.4764, 0.0348, 0.3892], ["La", 0.9668, 0.2409, 0.4596], ["O", 0.0753, 0.6074, 0.7067], ["O", 0.3816, 0.2727, 0.0795], ["O", 0.83, 0.2557, 0.3093], ["La", 0.1716, 0.7289, 0.8173], ["Si", 0.4362, 0.7606, 0.1754], ["O", 0.4343, 0.8751, 0.2408], ["Si", 0.7364, 0.5276, 0.9788], ["O", 0.2418, 0.1548, 0.7221], ["O", 0.1659, 0.8031, 0.2975], ["O", 0.5193, 0.6606, 0.2299], ["O", 0.8135, 0.7676, 0.803], ["O", 0.9203, 0.6061, 0.5425], ["O", 0.449, 0.5945, 0.8955], ["O", 0.1253, 0.6252, 0.1789], ["Si", 0.0989, 0.9138, 0.5759], ["O", 0.3123, 0.5425, 0.5741], ["O", 0.8095, 0.8246, 0.4176], ["O", 0.8343, 0.0428, 0.4414], ["Si", 0.4099, 0.0547, 0.5053], ["Si", 0.562, 0.1497, 0.8249], ["La", 0.6841, 0.6991, 0.4723], ["O", 0.1729, 0.5746, 0.9239], ["O", 0.7751, 0.5523, 0.3847], ["O", 0.792, 0.1196, 0.1522], ["Si", 0.6965, 0.7589, 0.736], ["O", 0.1135, 0.2759, 0.6207], ["O", 0.4801, 0.3899, 0.237], ["O", 0.4651, 0.4694, 0.6981], ["O", 0.3141, 0.7157, 0.1589], ["Si", 0.5286, 0.9236, 0.3271]]}, "structure_after_r2scan": {"lattice_angstrom": [[11.522, 0.234, -0.216], [0.234, 12.711, 0.356], [-0.216, 0.356, 12.384]], "sites_fractional": [["O", 0.9725, 0.6073, 0.3598], ["O", 0.3257, 0.1705, 0.4763], ["O", 0.8946, 0.4162, 0.3866], ["Si", 0.8079, 0.7304, 0.0707], ["La", 0.1031, 0.6282, 0.5433], ["O", 0.4466, 0.685, 0.6659], ["O", 0.887, 0.713, 0.1796], ["Si", 0.1198, 0.9134, 0.3777], ["Si", 0.4606, 0.301, 0.1914], ["O", 0.1917, 0.3133, 0.0321], ["La", 0.8706, 0.5342, 0.7291], ["O", 0.9484, 0.5106, 0.1796], ["O", 0.908, 0.934, 0.8199], ["La", 0.7063, 0.1226, 0.3555], ["Si", 0.1547, 0.1065, 0.2338], ["La", 0.416, 0.4898, 0.3584], ["Si", 0.0367, 0.3039, 0.7375], ["O", 0.261, 0.6136, 0.358], ["Si", 0.5895, 0.2572, 0.5442], ["O", 0.5951, 0.7463, 0.814], ["O", 0.9808, 0.9367, 0.376], ["O", 0.5849, 0.8698, 0.3762], ["Si", 0.5647, 0.6761, 0.1027], ["Si", 0.1271, 0.4071, 0.9518], ["O", 0.7818, 0.4283, 0.0642], ["O", 0.4188, 0.9914, 0.5748], ["O", 0.1667, 0.1989, 0.3195], ["La", 0.5007, 0.9406, 0.7329], ["O", 0.4986, 0.5874, 0.4958], ["Si", 0.8699, 0.5345, 0.4186], ["O", 0.5505, 0.1406, 0.499], ["O", 0.9434, 0.3063, 0.166], ["O", 0.5985, 0.2466, 0.8943], ["O", 0.2844, 0.1498, 0.9339], ["O", 0.4565, 0.7527, 0.0484], ["Si", 0.9187, 0.4178, 0.103], ["Si", 0.28, 0.2507, 0.3731], ["O", 0.454, 0.1186, 0.8031], ["O", 0.3802, 0.816, 0.8057], ["O", 0.38, 0.2538, 0.2857], ["O", 0.7151, 0.6619, 0.6559], ["O", 0.9724, 0.8999, 0.5886], ["O", 0.3549, 0.3072, 0.8032], ["Si", 0.9757, 0.6202, 0.2287], ["O", 0.0241, 0.1129, 0.1846], ["O", 0.5988, 0.5661, 0.0508], ["O", 0.0412, 0.1737, 0.7686], ["O", 0.0446, 0.125, 0.5728], ["O", 0.9058, 0.3459, 0.7054], ["O", 0.2583, 0.3651, 0.4178], ["Si", 0.3293, 0.1844, 0.8159], ["Si", 0.1193, 0.107, 0.6839], ["O", 0.1545, 0.7741, 0.6505], ["O", 0.6647, 0.0765, 0.7803], ["Si", 0.9137, 0.8194, 0.88], ["O", 0.6022, 0.0236, 0.2196], ["O", 0.1725, 0.926, 0.499], ["O", 0.9975, 0.4297, 0.9978], ["O", 0.6885, 0.4982, 0.8737], ["La", 0.8307, 0.0253, 0.6821], ["Si", 0.4589, 0.7104, 0.7949], ["O", 0.676, 0.7481, 0.1088], ["La", 0.6297, 0.1413, 0.0693], ["O", 0.038, 0.7619, 0.9016], ["O", 0.1413, 0.9788, 0.7053], ["O", 0.6903, 0.8748, 0.6796], ["O", 0.8097, 0.6243, 0.0019], ["O", 0.5894, 0.2469, 0.2074], ["O", 0.2442, 0.126, 0.1378], ["O", 0.1822, 0.9911, 0.2925], ["O", 0.8443, 0.828, 0.994], ["O", 0.5709, 0.2515, 0.6764], ["Si", 0.8925, 0.9031, 0.4719], ["Si", 0.915, 0.1897, 0.2123], ["Si", 0.2784, 0.2117, 0.0451], ["Si", 0.1989, 0.7007, 0.2767], ["O", 0.0978, 0.3585, 0.8366], ["O", 0.7245, 0.2489, 0.5139], ["La", 0.4874, 0.4387, 0.8702], ["Si", 0.4312, 0.5743, 0.6073], ["O", 0.4988, 0.3463, 0.493], ["La", 0.3137, 0.3521, 0.6104], ["O", 0.438, 0.0336, 0.3585], ["La", 0.9359, 0.2839, 0.5023], ["O", 0.0562, 0.5874, 0.7182], ["O", 0.4115, 0.2497, 0.0755], ["O", 0.8918, 0.1879, 0.3406], ["La", 0.1849, 0.6712, 0.836], ["Si", 0.4118, 0.7764, 0.1701], ["O", 0.4353, 0.8921, 0.206], ["Si", 0.7212, 0.5285, 0.9936], ["O", 0.2514, 0.1525, 0.7112], ["O", 0.1415, 0.7906, 0.3502], ["O", 0.5021, 0.676, 0.2236], ["O", 0.832, 0.7409, 0.8067], ["O", 0.9124, 0.5449, 0.5456], ["O", 0.416, 0.6113, 0.865], ["O", 0.1034, 0.6525, 0.1978], ["Si", 0.1148, 0.8932, 0.6144], ["O", 0.2942, 0.5445, 0.5816], ["O", 0.8414, 0.791, 0.4617], ["O", 0.8011, 0.0019, 0.487], ["Si", 0.4289, 0.0772, 0.4785], ["Si", 0.5815, 0.1793, 0.7896], ["La", 0.661, 0.7176, 0.4668], ["O", 0.2032, 0.5073, 0.9354], ["O", 0.7435, 0.5822, 0.3841], ["O", 0.7984, 0.1453, 0.1584], ["Si", 0.7099, 0.7566, 0.736], ["O", 0.1114, 0.3295, 0.6295], ["O", 0.4519, 0.4256, 0.1891], ["O", 0.4713, 0.4735, 0.6894], ["O", 0.2799, 0.7556, 0.188], ["Si", 0.518, 0.9502, 0.2919]]}, "run_times": ["r²SCAN and HSE06 on the channel in our DFT code, 2 runs (3 to 12 atoms): 22 to 28 s each on 16 vCPUs (AMD EPYC, Intel Xeon).", "melt, quench and vibrations of the glass with PET-MAD, 6 runs (114 atoms): 1,766 to 1,977 s each on 4 vCPUs (AMD EPYC).", "r²SCAN relaxation of the glass in our DFT code, 6 runs (114 atoms): 134 to 541 s each on 16 vCPUs (AMD EPYC, Intel Xeon).", "levels of the glass in our DFT code, once with HSE06 and twice with dielectric-dependent PBE0, 6 runs (114 atoms): 305 to 503 s each on 16 vCPUs (AMD EPYC, Intel Xeon).", "melt and quench of the film with PET-MAD, 16 runs (126 atoms): 1,915 to 2,377 s each on 4 vCPUs (AMD EPYC).", "relaxation of the sheet on the film with PET-MAD and D3, 16 runs (162 atoms): 507 to 675 s each on 4 vCPUs (AMD EPYC).", "r²SCAN+rVV10 relaxation of the stack in our DFT code, 16 runs (162 atoms): 67 to 186 s each on 16 vCPUs (AMD EPYC, Intel Xeon)."]}